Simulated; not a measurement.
{"formula": "Li4TmY3Se8", "space_group": "R-3m", "property": "band gap", "method": {"name": "HSE06, without phonons or spin–orbit coupling", "program": "our DFT code", "known_error": "In our tests on six semiconductors with 4f electrons in the core, HSE06's gap was narrower than the measured one, mostly an edge of absorption, by 0.35 eV on average and by up to 0.6."}, "notes": ["Whether the gap is direct is left open, since the calculated cell is nearly 4 copies of a smaller one, whose bands it folds together.", "Real 4f levels can lie within the gap, and absorb light below it.", "The remaining notes are on the crystal's structure and ground state.", "Tm is calculated as trivalent, with its 4f electrons held in the core, so their moment and levels are left out. Its PAW file is pslibrary's, regenerated with an added f projector that was set by agreement with VASP.", "Tm's empty 4f level may really lie below the conduction band, and narrow the gap."], "values": {"band_gap_eV": 2.4, "gap_type": null, "least_direct_gap_eV": null}, "structure": {"cell": {"a": 8.095, "c": 19.461}, "sites": [["Li", "3a", 0, 0, 0], ["Li", "9e", 0.5, 0, 0], ["Tm", "3b", 0, 0, 0.5], ["Y", "9d", 0.5, 0, 0.5], ["Se", "6c", 0, 0, 0.2508], ["Se", "18h", 0.1649, 0.8351, 0.5835]], "relaxed_in": "r²SCAN", "starting_structure": "a calculated one from the Alexandria database"}, "ground_state": {"method": "r²SCAN", "program": "our DFT code", "energy_above_hull_meV_per_atom": 1, "band_gap_eV": 1.99, "magnetic_order_without_4f_moments": "none"}, "run_times": {"this_property": ["Our DFT code, HSE06 single point with band energies (16 atoms, 3×3×3 k-mesh, bands at 3 k-points): 2.1 min on 16 vCPUs (Intel Xeon)."]}}